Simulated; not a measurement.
{"formula": "GaN", "space_group": "P6_3mc", "property": "point defect", "of": {"defect": "Be on Ga's site"}, "method": {"name": "r²SCAN supercell at one k-point, searched from several starting structures in PBEsol, corrected for its size, and set against HSE06's band edges, with the energies of the states that are stable or nearly so from a larger supercell of 140 atoms", "program": "VASP 6.6.1, with our DFT code for the band edges and the permittivity, and pydefect 0.10.1 for the correction", "known_error": "Twenty-four acceptors' levels were 0.26 eV from measured ones on average, and mostly too deep; formation energies were 0.5 eV off for Schottky and Frenkel pairs, nearly all in halides, and a like calculation of neutral oxygen vacancies was 0.8 eV off; those tests had no larger supercell, with which 21 acceptors' error fell from 0.22 to 0.16 eV."}, "notes": ["Charges from +1 to −1 were calculated, in a supercell of 72 atoms whose images lie 9.5 Å apart. There, at one mean-value k-point, away from Γ, VASP relaxed ten defect structures with PBEsol, and then, with r²SCAN, the best at each charge that the defect held. A relaxation stops, often at its first step in the second functional, once it is predicted to gain under 4 meV more in the first or 8 meV in the second, and that gain is counted. One that runs out of steps may have up to 50 meV left. The size correction (after Kumagai and Oba) uses a static permittivity of 9.6 to 10.6 by axis.", "The remaining notes are on the crystal's structure and ground state.", "The gap in r²SCAN is typically 20 to 30% too narrow, by our tests."], "caution": "Some of these results are doubtful; see the notes after them.", "structure": {"cell": {"a": 3.183, "c": 5.183}, "sites": [["Ga", "2b", "1/3", "2/3", 0], ["N", "2b", "1/3", "2/3", 0.3768]], "relaxed_in": "r²SCAN", "starting_structure": "a calculated one from the Materials Project"}, "values": {"host_band_gap_eV": 3.2, "stable_charges": [0, -1], "transition_levels": [{"charges": "0/-1", "above_valence_band_eV": 0.14, "below_conduction_band_eV": 3.06, "kind": "shallow acceptor"}], "formation_energy_with_fermi_level_at_valence_band_top_eV": {"+1": 3.53, "0": 2.78, "-1": 2.92}, "formation_energy_with_fermi_level_in_mid_gap_eV": 1.32, "growth_for_these_energies": {"favours_the_defect": "most", "chemical_potentials_from_elements_at_0_K_eV": {"Be": -1.34, "Ga": -0.28}, "in_equilibrium_with": ["N₂ gas at 1000 K and 1 bar", "solid Be₃N₂ from the Materials Project"]}}, "measured": ["Measured on GaN (P63mc): defect level above the valence band 150 meV (for Be, acceptor activation energy).", "Measured on GaN (P63mc): defect level above the valence band 127 meV (for Be, acceptor, Be-implanted and annealed, variable temperature Hall).", "Measured on GaN (P63mc): defect level above the valence band 250 meV, or 0.25 eV (for Be, acceptor).", "Measured on GaN (P63mc): defect level above the valence band 150 meV (for Be, acceptor)."], "ground_state": {"method": "r²SCAN", "program": "our DFT code", "energy_above_hull_meV_per_atom": 0, "magnetic_order": "none"}, "notes_on_the_results": {"notes": ["Aligned by the mean electrostatic potential, HSE06's valence-band top lies 0.56 eV below r²SCAN's, and its conduction-band bottom 0.30 eV above r²SCAN's, whose gap is 2.34 eV with the supercell's settings. Unless it is said below, a deep level stays put while those edges move, so its depth changes by that edge's shift.", "With r²SCAN, VASP also relaxed the states that are stable or nearly so in a larger supercell, of 140 atoms whose images lie 12.2 Å apart, and corrected them likewise. That changed their energies by 0.00 eV at 0 and −0.04 eV at −1. The results include those changes, while the structures and any other state's energy are the first cell's. Counting from the valence-band top, the first cell alone gave (0/−1) at 0.15 eV.", "The level (0/−1) is shallow: no deeper state of its hole was found by a search that began in PBEsol, and a hydrogen-like model with a calculated band mass of 0.98 free-electron masses binds it by roughly 0.14 eV. No positive state was found to be stable in the gap (though the crossing (+1/−1) lies only 0.30 eV inside the valence band).", "At a charge of −1, it has 4 N at 1.82 Å, where Ga had 4 N at 1.95 Å.", "At a charge of +1 it or the atoms near it can rearrange, but the best such structure that was found misses being stable by 0.75 eV where it comes nearest: it has 4 N at 1.70 to 1.78 Å, where Ga had 4 N at 1.95 Å, and lies 0.3 Å off the site, and 2 N atoms have moved 0.7 to 0.8 Å off their sites.", "N₂ is taken as no richer than at 1000 K and 1 bar, and all else is at 0 K. With the Fermi level less than 0.28 eV below the conduction-band bottom its energy is below zero, so it would form until it had pushed the Fermi level back.", "Only the nearest neighbours are listed, so longer bonds may be left out. HSE06 often makes so wide a gap too narrow, by a few tenths of an eV or, in the widest, by over 2 eV, so levels may lie further from one edge or both than is given, and one just inside the true gap may be missed. The edges' error also passes into the formation energies of charged states, and of those with a shallow or localised carrier."]}, "run_times": {"this_property": ["Our DFT code, r²SCAN single point (4 atoms, 245 k-points): 5 s on 4 vCPUs (AMD EPYC).", "Our DFT code, HSE06 single point (4 atoms, 245 k-points): 9 s on 16 vCPUs (AMD EPYC).", "Our DFT code, r²SCAN single point with band energies (4 atoms, 486 k-points, bands at 4 k-points): 3 s on 4 vCPUs (AMD EPYC).", "Our DFT code, r²SCAN DFPT Γ-point phonons, permittivity and Born charges with their ground state (4 atoms, 486 k-points, 486-point k-mesh for the density and further k-points of its own for the field's response): 17 s on 4 vCPUs (AMD EPYC).", "pydefect, finite-size charge corrections, 12 runs: 2 to 3 s each on 4 vCPUs (Intel Xeon), summing to 26 s.", "Its runs, timed or not, include those on the perfect crystal, and any on an element, but not those behind its hull of competing phases."]}}